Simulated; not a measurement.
{"formula": "Hf7Ni3", "space_group": "P6_3mc", "property": "relaxed structure and formation energy", "method": {"name": "r²SCAN", "program": "dft", "known_error": "On alloys and other crystals with few anions or none in our tests, it missed measured formation enthalpies by 0.05 eV per atom and volumes by 1.5% on average. Its competing phases and elements may have used any of our builds. Put on one zero, their energies agreed within 0.13 meV per atom in nine of ten, but about one magnetic run in fifty ended in another state."}, "notes": ["A learned potential took the relaxation's first steps, and DFT finished it. No distortion of lower symmetry was looked for, except any that an order of spins or orbitals brings, so the crystal may be unstable against one.", "The values with spin–orbit coupling rest on a further run, with no atom moved. All the others leave it out.", "The hull is built from a list of measured and predicted phases of these elements, in the same method. Most of those were relaxed by a learned potential and then loosely by DFT, which in a few left the potential's cell as it was.", "In our tests the cohesive energies of 22 transition metals missed by 0.4 eV per atom on average, and a compound carries its elements' errors in proportion.", "The states at the Fermi level are averaged over about 0.1 eV.", "A label such as Hf1 counts that element's sites, in the structure's order.", "The formation energy is relative to hcp Hf and ferromagnetic fcc Ni.", "Our list of phases has no other structure of this formula, so none was compared."], "structure": {"cell": {"a": 8.821, "c": 5.61}, "sites": [["Hf", "2b", "1/3", "2/3", 0], ["Hf", "6c", 0.1324, 0.8676, 0.1735], ["Hf", "6c", 0.4599, 0.5401, 0.481], ["Ni", "6c", 0.1887, 0.8113, 0.7401]], "relaxed_in": "r²SCAN", "before_relaxation": {"source": "a calculated one from the Alexandria database", "space_group": "P6_3mc", "cell": {"a": 8.851, "c": 5.625}, "sites": [["Hf", "2b", "1/3", "2/3", 0], ["Hf", "6c", 0.132, 0.868, 0.1657], ["Hf", "6c", 0.4588, 0.5412, 0.4686], ["Ni", "6c", 0.1887, 0.8113, 0.733]]}}, "values": {"formation_energy_eV_per_atom": -0.282, "energy_above_hull_meV_per_atom": 18, "cohesive_energy_eV_per_atom": 6.13, "band_gap_eV": 0.0, "states_at_fermi_level_per_eV_per_atom": 0.97, "unenhanced_sommerfeld_coefficient_mJ_per_K2_per_mol_of_atoms": 2.28, "density_g_per_cm3": 12.52, "volume_Å3_per_atom": 18.9, "magnetic_order": "none", "formation_energy_with_spin_orbit_eV_per_atom": -0.29, "band_gap_with_spin_orbit_eV": 0.0, "states_at_fermi_level_with_spin_orbit_per_eV_per_atom": 0.96, "dimensions_of_bonding": 3, "is_polar": true, "nearest_neighbours_Å": {"Hf–Ni": 2.54}, "neighbours": {"Hf1": "3 Ni at 2.65 Å and 12 Hf at 3.16 to 3.50 Å", "Hf2": "4 Ni (1 at 2.58, 2 at 2.59 and 1 at 3.29 Å) and 11 Hf at 3.19 to 3.50 Å", "Hf3": "4 Ni (2 at 2.54 and 2 at 3.12 Å, the nearest two 98° apart) and 11 Hf at 3.06 to 3.50 Å", "Ni": "9 Hf (6 at 2.54 to 2.65 and 3 at 3.12 to 3.29 Å)"}, "shortest_distances_of_other_pairs_Å": {"Ni–Ni": 3.83}, "lowest_mixture_of_other_formulas": [{"formula": "HfNi", "space_group": "Cmcm", "share_of_atoms": 0.6, "formation_energy_eV_per_atom": -0.5, "structure_is_from": "the Materials Project"}, {"formula": "Hf", "share_of_atoms": 0.4}], "energy_above_that_mixture_meV_per_atom": 18}, "notes_on_the_results": {"notes": ["The relaxed crystal is itself among the listed phases, one from Alexandria.", "No lower state came from starting with parallel or opposed spins."]}, "run_times": {"relaxation_and_ground_state": ["The learned potential PET-OMat, first guess at the structure, which DFT may not use (20 atoms): 12 s on 4 vCPUs (AMD EPYC).", "r²SCAN single point, 8 runs: from 16 s (20 atoms, 112 k-points, spin-polarised, light settings) to 2.5 min (40 atoms, 56 k-points, spin-polarised, light settings) on 16 vCPUs, summing to 5.7 min.", "r²SCAN single point, 12 runs (20 atoms, light settings): from 34 s (128 k-points) to 6.5 min (112 k-points, spin-polarised) on 4 vCPUs, summing to 35 min.", "r²SCAN single point (40 atoms, 4×4×4 k-mesh, spin-polarised, light settings): 6 s on one H100 GPU.", "r²SCAN relaxation (20 atoms, 175 k-points, 7 steps): 3.0 min on 4 vCPUs (Intel Xeon 6975P-C).", "r²SCAN single point with band energies (20 atoms, 175 k-points, bands at 78 k-points): 2.8 min on 4 vCPUs (Intel Xeon Platinum 8488C).", "r²SCAN single point with density of states (20 atoms, 80 k-points, 640-point k-mesh for the density of states): 1.7 min on 4 vCPUs (Intel Xeon 6975P-C).", "r²SCAN+SOC single point with density of states (20 atoms, 80 k-points, 640-point k-mesh for the density of states): 7 s on one H100 GPU.", "Together these used 4.4 vCPU-hours and 13 s of an H100."]}}